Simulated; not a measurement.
{"formula": "Sr3Mg2Ga4", "space_group": "C2/m", "property": "plasma frequency and Fermi velocity", "method": {"name": "r²SCAN", "program": "The DFT code and BoltzTraP2 26.3.1", "known_error": "In our tests on 28 metals, its plasma frequencies missed the measured ones by 13% in the median and were mostly too high, most of all in the magnets Fe and FeSn, at 1.7 and 2.6 times the measured."}, "notes": ["BoltzTraP2 interpolated the bands from 746 irreducible k-points. The sums over the Fermi surface are at 300 K, without spin–orbit coupling. The plasma frequency is Drude's, unscreened. All electrons are taken to have one mean free path λ, which isn't calculated. Correlations that make electrons heavier are left out."], "structure": {"cell": {"a": 11.931, "b": 4.616, "c": 9.252, "beta": 107.09}, "sites": [["Sr", "2a", 0, 0, 0], ["Sr", "4i", 0.3743, 0, 0.3042], ["Mg", "4i", 0.3229, 0, 0.654], ["Ga", "4i", 0.0821, 0, 0.4262], ["Ga", "4i", 0.2691, 0, 0.9381]], "relaxed_in": "r²SCAN", "starting_structure": "a calculated one from the Alexandria database"}, "values": {"plasma_frequency_eV": 3.1, "rms_fermi_velocity_1e5_m_per_s": 4.6, "resistivity_times_mean_free_path_1e-16_ohm_m2": 26.1, "lowest_plasma_frequency_eV": 2.35, "highest_plasma_frequency_eV": 3.46, "resistivity_times_mean_free_path_along_best_axis_1e-16_ohm_m2": 20.2, "resistivity_times_mean_free_path_along_worst_axis_1e-16_ohm_m2": 41.1}, "ground_state": {"method": "r²SCAN", "program": "dft", "energy_above_hull_meV_per_atom": 56, "magnetic_order": "none"}, "notes_on_the_results": {"notes": ["The plasma frequency is 3.46 eV at 8° from [10−1], 3.37 along b and 2.35 at 23° from [101], with a root mean square of 3.10. On their own k-mesh, these sums have 0.47 states per eV and atom at the Fermi level.", "The resistivity times λ is 20.2 × 10⁻¹⁶ Ω m² along b, 24.3 at 15° from a and 41.1 at 15° from the normal to the ab plane, with a harmonic mean of 26.1."]}, "run_times": {"this_property": ["r²SCAN single point with band energies, 5 runs (9 atoms, 200 k-points): from 11 s (bands at 104 k-points) to 29 s (bands at 320 k-points) on 16 vCPUs (AMD EPYC), summing to 87 s.", "BoltzTraP2, band interpolation and Boltzmann transport, 3 runs (9 atoms, 5 bands): from 4 s (104 irreducible k-points) to 6 s (746 irreducible k-points) on 4 vCPUs (AMD EPYC), summing to 14 s.", "Together these used 24 vCPU-minutes."]}}